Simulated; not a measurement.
{"material": "amorphous Sb₃₆Te₆₄", "family": "selector and phase-change alloys", "design": {"base": "Sb", "second": "Te", "second_percent": 64, "third": null, "third_percent": 0, "fourth": null, "fourth_percent": 0}, "nominal_atomic_percent": {"Sb": 36.0, "Te": 64.0}, "method": "One cell of this glass, which learned potentials quenched from the melt and DFT then relaxed. One cell's values scatter about the glass's. The melts were cooled under a load, which was chosen to bring six trial glasses near their measured densities. So fast a quench leaves more disorder than a real glass has, and the composition may really crystallise or unmix. VASP then calculated the cells in r²SCAN+rVV10 at one k-point, without spin. A cell counts as relaxed if no force is over 0.15 eV/Å. A learned potential proposes how the ions follow a strain or a field, and directions in which it slides are pinned. That can leave one cell's modulus a fifth too high. The moduli are Voigt's averages, an upper bound. Neighbours are counted within 0.4 Å of the sum of their covalent radii but not across four-membered rings, and their means are over the atoms. The mean bond length averages each kind of bond's median. The formation energy is from the elements' crystals and molecules, whose runs had their own cutoff and k-meshes, with no correction. The electrons' responses are plain r²SCAN's. The spectrum is of independent electrons on a finer mesh, with the empty bands raised by HSE06's shift. Tauc's line is fitted where α is 100,000 to 400,000 per cm. The index is at 1550 nm, from that spectrum alone. The index leaves out the defects' absorption, below the Tauc gap or under 0.25 eV in r²SCAN. A nearly gapless cell's index can be a fifth from the others'.", "check_against_measurements": {"summary": "Against measurements on chalcogenide films and glasses, this method's mean error, and its root-mean-square error in a change, were: density 3% low and 4% (32 cases, and 1 with no value); Young's modulus 14% low and 20% (32 cases); index 7% high and 11% (18 cases); dielectric constant κ 4% high and 24% (8 cases, and 2 with no value); Tauc gap 22% low and 29% (27 cases). Over amorphous materials of all sorts, they were 1% high and 2% for 50 bond lengths, and 1% high and 13% for 53 coordination numbers. Between like materials the Tauc gap did no better than predicting no change. There were too few cases to judge dielectric constant κ. No formation energy or thermal conductivity was compared.", "properties": {"density": {"bar": "met", "least_change_taken_as_resolved": "10%"}, "Young's modulus": {"bar": "missed, with an error in a change of 20%, against a bar of 13% and 44% for predicting no change", "least_change_taken_as_resolved": "22%"}, "refractive index": {"bar": "missed, with an error in a change of 11%, against a bar of 3.5% and 22% for predicting no change", "least_change_taken_as_resolved": "13%"}, "mean bond length": {"bar": "missed, with an error in a change of 2.7% among films, against a bar of 2% and 22% for predicting no change", "least_change_taken_as_resolved": "4%"}, "mean coordination number": {"bar": "missed, with an error in a change of 13% (15% among films), against a bar of 10% and 69% for predicting no change", "least_change_taken_as_resolved": "17%"}}, "failed": {"Tauc gap, between like materials": "an error in a change of 29%, against a bar of 9% and 24% for predicting no change"}}, "atoms_in_the_cell": {"Sb": 36, "Te": 64}, "density_g_per_cm3": 5.785, "youngs_modulus_gpa": 20.984, "mean_coordination": 2.72, "mean_bond_length_angstrom": 2.905, "formation_energy_ev_per_atom": 0.009, "bulk_modulus_gpa": 16.859, "shear_modulus_gpa": 8.117, "failures": [], "structure_from_the_learned_potential": {"cubic_cell_side_angstrom": 15.102, "positions_angstrom": {"Sb": [[6.063, 13.147, 10.571], [12.929, 11.117, 8.324], [5.242, 2.492, 2.281], [10.224, 13.863, 6.746], [12.063, 14.306, 11.449], [7.228, 5.818, 12.802], [2.604, 3.147, 8.923], [6.528, 11.823, 6.039], [1.8, 8.592, 4.588], [14.983, 1.023, 6.77], [5.53, 9.604, 13.882], [14.755, 1.717, 10.985], [11.429, 2.479, 8.293], [5.119, 6.254, 1.311], [7.369, 4.563, 2.018], [9.576, 13.828, 2.237], [6.924, 3.542, 8.592], [12.107, 2.2, 2.024], [2.046, 11.33, 7.138], [12.415, 5.317, 13.919], [4.557, 0.697, 6.009], [14.058, 14.547, 15.018], [14.072, 11.542, 2.792], [9.902, 9.476, 6.844], [4.583, 5.318, 5.598], [5.741, 8.869, 3.589], [8.647, 8.85, 10.448], [2.015, 9.865, 11.017], [14.257, 6.927, 7.542], [0.628, 6.39, 11.729], [13.905, 5.812, 3.126], [1.544, 14.521, 2.978], [11.338, 11.435, 14.361], [10.166, 4.59, 5.081], [0.799, 3.104, 0.216], [7.554, 1.276, 14.265]], "Te": [[4.283, 13.058, 7.824], [7.713, 14.199, 5.113], [4.835, 5.493, 8.463], [9.983, 4.954, 7.916], [11.028, 7.982, 14.038], [14.17, 11.536, 14.991], [3.72, 13.993, 11.909], [0.504, 13.179, 5.747], [10.733, 14.218, 14.684], [14.908, 14.145, 12.221], [14.771, 2.777, 2.855], [11.468, 2.066, 4.949], [14.471, 9.568, 6.43], [9.668, 6.393, 11.38], [13.504, 14.415, 3.009], [10.999, 2.69, 11.136], [5.891, 8.404, 11.334], [6.273, 2.883, 5.349], [5.066, 10.766, 9.483], [13.389, 2.315, 14.113], [14.455, 8.542, 1.973], [4.87, 2.13, 14.533], [6.403, 3.485, 11.392], [3.097, 4.273, 2.532], [13.16, 5.452, 11.05], [1.801, 11.881, 2.02], [14.959, 5.933, 14.906], [2.274, 2.393, 5.718], [9.062, 11.835, 8.332], [4.217, 5.275, 13.929], [12.058, 6.729, 5.198], [1.745, 0.13, 0.167], [6.096, 13.504, 14.761], [2.342, 8.143, 1.875], [8.672, 4.007, 14.495], [4.912, 1.473, 8.979], [11.093, 11.08, 2.346], [7.325, 8.01, 0.293], [11.345, 4.97, 1.807], [11.352, 8.357, 1.72], [4.338, 11.772, 4.151], [0.75, 11.929, 9.562], [8.394, 0.625, 8.336], [14.128, 3.53, 8.164], [4.618, 14.479, 3.092], [7.65, 7.984, 7.977], [11.597, 11.571, 11.452], [1.618, 7.03, 9.084], [9.193, 0.5, 10.958], [11.701, 8.598, 9.01], [0.977, 6.006, 5.425], [3.166, 7.948, 13.726], [12.69, 14.535, 8.684], [2.013, 3.006, 11.853], [1.405, 0.421, 9.045], [14.666, 9.004, 12.127], [8.197, 10.113, 4.211], [7.026, 6.406, 4.618], [2.818, 11.696, 13.141], [4.29, 8.596, 6.057], [11.814, 11.663, 5.639], [7.512, 12.029, 1.541], [8.401, 1.295, 1.886], [7.63, 12.242, 12.776]]}}, "structure_relaxed_by_dft": {"cubic_cell_side_angstrom": 15.329, "positions_angstrom": {"Sb": [[6.193, 13.368, 10.93], [13.625, 10.538, 9.06], [5.982, 2.817, 2.776], [10.953, 13.603, 6.997], [11.863, 14.306, 11.547], [6.614, 5.699, 12.994], [3.513, 3.424, 9.29], [6.624, 12.339, 6.105], [1.606, 9.028, 4.492], [0.314, 1.556, 6.964], [5.34, 9.789, 13.819], [14.823, 1.773, 11.213], [11.532, 2.442, 8.394], [5.203, 6.627, 1.399], [7.623, 5.159, 1.999], [9.749, 13.962, 2.05], [7.522, 3.702, 9.754], [12.248, 2.09, 2.381], [2.174, 12.201, 6.943], [12.402, 5.461, 14.157], [5.19, 1.027, 6.136], [14.041, 14.81, 15.104], [14.308, 11.647, 2.486], [10.412, 9.448, 6.845], [4.909, 5.435, 5.668], [5.894, 9.282, 3.648], [8.816, 8.673, 10.51], [2.093, 10.104, 10.604], [14.816, 6.655, 7.515], [0.515, 6.31, 11.911], [13.712, 5.784, 2.986], [1.587, 14.904, 2.685], [11.467, 11.45, 14.509], [10.195, 4.614, 5.114], [0.62, 3.161, 15.212], [7.169, 1.385, 14.395]], "Te": [[4.375, 13.692, 7.867], [7.668, 14.828, 5.265], [5.523, 5.541, 8.895], [10.05, 4.846, 7.972], [11.177, 8.215, 14.239], [14.308, 11.8, 14.979], [3.759, 14.105, 12.185], [0.604, 14.161, 5.778], [10.747, 14.288, 14.73], [14.808, 14.316, 12.208], [14.689, 3.126, 3.377], [11.127, 1.951, 5.115], [0.485, 9.351, 7.65], [9.079, 5.976, 11.368], [13.763, 14.799, 2.774], [11.034, 2.553, 11.269], [5.902, 8.853, 11.153], [6.885, 3.36, 5.716], [5.209, 11.133, 9.494], [13.35, 2.38, 14.504], [14.845, 8.846, 1.938], [4.69, 2.177, 0.176], [5.674, 3.045, 11.917], [3.692, 4.54, 3.118], [13.14, 5.305, 11.359], [1.825, 12.201, 1.961], [14.968, 6.063, 15.072], [2.735, 3.123, 6.495], [9.322, 11.682, 8.262], [3.937, 5.202, 14.611], [12.319, 6.515, 5.385], [1.514, 0.153, 15.191], [5.87, 13.61, 15.236], [2.319, 8.561, 1.777], [8.327, 4.045, 14.601], [5.668, 1.4, 8.946], [11.315, 10.995, 2.402], [7.273, 7.961, 14.964], [11.22, 4.887, 1.897], [11.118, 8.232, 1.701], [4.474, 12.266, 4.11], [1.014, 12.497, 9.553], [8.767, 0.15, 8.083], [14.125, 3.671, 8.51], [4.676, 14.661, 2.619], [7.909, 8.127, 7.93], [11.426, 11.529, 11.601], [1.785, 6.153, 9.302], [9.179, 0.421, 10.933], [11.877, 8.231, 9.049], [1.121, 6.302, 5.124], [3.077, 7.718, 13.508], [12.894, 14.476, 8.869], [1.654, 3.11, 12.493], [1.438, 0.665, 9.367], [14.923, 9.122, 11.691], [8.322, 10.528, 4.419], [7.217, 6.822, 4.588], [2.774, 11.671, 13.004], [4.225, 9.123, 5.922], [12.828, 11.309, 6.264], [7.591, 12.202, 1.597], [8.625, 1.257, 1.64], [7.375, 12.131, 13.157]]}}, "run_times": ["melt and quench on a learned NEP in LAMMPS, and an anneal on PET-MAD-S 1.6, 6 runs (100 atoms): 1,119 to 1,434 s each on 4 vCPUs (AMD EPYC).", "r²SCAN+rVV10 relaxation in VASP, 5 runs (100 atoms): 735 to 3,393 s each on 16 vCPUs (AMD EPYC, Intel Xeon).", "a step, with no result, 3 runs: 126 to 163 s each on 16 vCPUs (AMD EPYC).", "r²SCAN+rVV10 elastic constants in VASP, 5 runs (100 atoms): 1,614 to 2,308 s each on 16 vCPUs (AMD EPYC, Intel Xeon).", "HSE06 levels in VASP, 3 runs (100 atoms): 155 to 257 s each on 16 vCPUs (AMD EPYC, Intel Xeon).", "r²SCAN optical spectrum in VASP, 3 runs (100 atoms): 657 to 760 s each on 16 vCPUs (AMD EPYC)."]}